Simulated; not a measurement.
{"formula": "CsBeUN3", "space_group": "P2_1/m", "property": "spin–orbit splittings at the band edges", "method": {"name": "r²SCAN with spin–orbit coupling", "program": "dft", "known_error": "In our tests on 11 semiconductors with no atom heavier than tellurium, r²SCAN's split-off energies were typically 5% under the measured ones (in Carrier and Wei, arXiv:cond-mat/0403409), while its gaps are usually too narrow, and its spin splittings have had only one test against measurement (Sakano et al., arXiv:1205.3005)."}, "notes": ["The bands, and so the gap, were made self-consistent with spin–orbit coupling, with no atom moved.", "The crystal has an inversion, which with time reversal keeps every level twofold, so no band's spins are split.", "Coordinates of k are in the reciprocal axes of the conventional cell.", "The remaining notes are on the crystal's structure and ground state.", "In our tests against measurement, r²SCAN bound U₂N₃ too strongly, by 0.12 to 0.15 eV per atom, though it had UN's formation energy right.", "The gap in r²SCAN is typically 20 to 30% too narrow, by our tests.", "With spin–orbit coupling a gap in r²SCAN is usually too narrow, so it needn't be nearer the real one than the gap without."], "values": {"r²SCAN_gap_without_the_coupling_eV": 1.46, "r²SCAN_gap_with_the_coupling_eV": 1.33, "valence_top_at": "near k = (0, 0.17, 0)", "conduction_bottom_at": "zone-boundary point k = (0.5, 0, −0.5)", "valence_spin_splitting_meV": 0, "valence_spin_splitting_coefficient_α_eV_Å": 0, "conduction_spin_splitting_meV": 0, "conduction_spin_splitting_coefficient_α_eV_Å": 0}, "structure": {"cell": {"a": 8.078, "b": 3.483, "c": 8.175, "beta": 114.52}, "sites": [["Cs", "2e", 0.2308, 0.25, 0.2737], ["Be", "2e", 0.9023, 0.25, 0.4343], ["U", "2e", 0.3397, 0.25, 0.8162], ["N", "2e", 0.059, 0.25, 0.6463], ["N", "2e", 0.6336, 0.25, 0.0026], ["N", "2e", 0.6691, 0.25, 0.3455]], "relaxed_in": "r²SCAN", "starting_structure": "a calculated one from the Alexandria database"}, "ground_state": {"method": "r²SCAN", "program": "dft", "energy_above_hull_meV_per_atom": 25, "magnetic_order": "none"}, "notes_on_the_results": {"notes": ["Without the coupling, neither edge is a threefold level that lies clear of the other bands, so no split-off energy is given."]}, "run_times": {"this_property": ["r²SCAN+SOC single point with band energies (12 atoms, 40 k-points, with a search for the band edges over many further k-points): 11 s on 16 vCPUs (Intel Xeon)."]}}